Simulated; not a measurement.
{"film": "amorphous In–Ga–Zn oxide (In:Ga:Zn = 2:3:1)", "defect": "a proton", "series": "Protons in whole cells of amorphous In–Ga–Zn oxides, from film to film", "method": "Plane-wave PAW DFT in our DFT code, at the one k-point (¼, ¼, ¼) and at the film's own fixed lattice. r²SCAN found the structures, with the middle of a smooth cutoff at 330 eV in the searches and then at 540 eV. HSE06, DD-PBE0 and HISS are single points at those structures, at 510 eV. DD-PBE0 has 1/ε∞ = 0.282 of exact exchange, by the film's calculated ε∞, and HISS is a double range-separated hybrid. An even number of electrons was relaxed without spin, and then tested for a lower magnetic state in r²SCAN, but not in the hybrids. \"HSE06, relaxed\" has each structure converged again in HSE06. The search alone was at the k-point (½, ½, ½). A site is named by the metals about its O in the perfect film. The proton was relaxed from three starts on every O, and from more on the lower ones, with no anneal of the film. The hydride was relaxed in holes throughout the cell, and again about the lowest. A minimum or a hop wasn't kept if its atoms that move over 0.5 Å are 20 or more, and form a chain across the cell, and so join their own images. A glass can relax for good when it's disturbed. So at low or limiting minima the defect was undone and the film relaxed, and any gain of over 0.05 eV was added back there, and at each minimum that is nearer to that film than to the first. That test can miss a gain, so a low site may still owe some of its depth to one. It can also find a gain that a form hadn't taken, which puts that form too high. At −1, H was also searched throughout the cell as a hydroxyl beside two electrons that metals trap, mostly by drawing two metals together as the O between them made way. That search was at (¼, ¼, ¼), and passed over any form whose undoing left the glass itself lower. Each such form has its own correction for images. It had no hops, so how fast it arises is unknown. The table's energies are r²SCAN single points at 540 eV on the search's structures. An O's lowest minimum may also be one that the search for hops came upon, and the low sites were searched hardest. The cell's lowest were relaxed again at 540 eV. A linear fit of ours, of the hybrids' energies to interatomic distances, then picked any further minima of charge +1 that a hybrid might put under the lowest, and up to three of those were converged too. One was passed over if it lay in another relaxed film, or if its own or a neighbour's undoing showed a gain in r²SCAN, or by that fit one of over half its depth in a hybrid. No value is the fit's. A formation energy has the Fermi level at the same method's conduction edge, with the atoms at rest, counts O from ½O₂ and H from ½H₂, and has Kumagai and Oba's correction for a charge's images, as the mean over the cell's converged structures at that charge. The level is the Fermi level at which the lowest forms that were found at the two charges tie, wherever they lie in the cell. It's counted from that edge, so one in the gap is negative. Lengths, charges and harmonic wavenumbers are r²SCAN's. In, Ga and Zn count as bonded to O within 2.65, 2.35 and 2.5 Å, and to H within 2.45, 2.2 and 2.25. A bond to O is broken or made if it passes that by 0.15 Å on both sides.", "film's_making": "The film is modelled by 8 cubic, periodic and stoichiometric cells of 174 atoms, with no surface and no hydrogen of their own. A learned potential cooled each from a melt, at 10 K/ps from 1,900 to 700 K, at no pressure. r²SCAN relaxed the cells to zero pressure, though a cube keeps a shear stress of about 1 GPa, and aged them: it put a vacancy (neutral, and +2) or a proton at each O, or a hydride beside each metal atom, relaxed, undid that and relaxed again, and kept any form that was over 0.04 eV lower with no O–O or metal–metal bond. A wider search can still find lower ones. A sputtered or ALD film isn't made so, and its structure may differ.", "known_errors": "In six cells of different compositions, r²SCAN's search for the proton went on with more starts at every O and about 70% more hops, which lowered the lowest site in one, by 0.06 eV. An anneal by a learned potential, of 32 ps at up to 900 K, then led to a deeper site in two, by 0.12 and 0.18 eV (9 and 15% of the long-range barrier), or in all six, by up to 0.5, if changes that span the cell count. None of those cells was of lowered density. Some of a site's depth in a hybrid may be a gain of the film's that r²SCAN lacks. The remaining tests were of defects at single sites in such films. Forms in five compositions were relaxed again in cells eight times as large, in r²SCAN at the lower cutoff and with no new search. Some bare vacancies then gave their electrons to the band, and fell by 0.4 to 1.5 eV (30% of r²SCAN's gap or more), so the small cell can hold forms that a film wouldn't. They were all three neutral ones whose filled level lay within 0.3 eV of the conduction edge, three of 13 from there to 0.7, and seven of nine at +1 within 0.6, but none of 13 deeper forms. With electrons kept at the defect, 39 levels moved by 0.05 eV (root mean square; 4% of that gap), and 81 formation energies by 0.06, but 20 others, in which more than five atoms move over 0.5 Å, by 0.18 (15%). At the same structures, 16 r²SCAN levels differed in VASP by 0.04 eV, and 40 formation energies by 0.07 (root mean squares; 3 and 5% of the gap). From each method's conduction edge, 29 levels lay on average 0.57 eV higher in r²SCAN than in the RPA with G₀W₀'s edge, and 0.40 higher in HSE06 (19 and 14% of G₀W₀'s gap). DD-PBE0's and HISS's differed from the RPA's by 2 and 5% of it (root mean squares), though their gaps are 17% wider. Those tests were made before the hydroxyl was searched at −1. With about twice the starts its energy stayed within 0.05 eV at 17 of 24 sites, fell at six, by up to 0.3 eV (about 25% of r²SCAN's gap), and rose at one, by 0.4. A site then also starts from the whole cell's other minima, which lowered about one in eight, by a median of 0.3 eV and up to 1.2. Others may be missed by as much. In cells eight times as large, 20 forms with two electrons trapped beside one H were relaxed again too. Five of the nine whose filled level lay over r²SCAN's conduction edge or within 0.3 eV of it gave them to the band, but none of 11 deeper ones. With their electrons kept, their levels moved by 0.05 eV (root mean square; 3% of r²SCAN's gap). With the hydroxyl, 13 r²SCAN levels differed in VASP by 0.02 eV (2% of the gap), and 11 lay on average 0.57 eV over the RPA's, HSE06's 0.36 over, DD-PBE0's 0.04 under and HISS's 0.06 over (19, 12, 1 and 2% of G₀W₀'s gap). The correction for images puts its whole charge at the H, which by a model of two point charges lowers its level by about 0.02 eV.", "lab_check": "We found no measured thermodynamic level or formation energy of this defect in an amorphous film, so those and their trends with composition are unchecked. r²SCAN and HSE06 make H a shallow donor in crystalline ZnO, In₂O₃ and β-Ga₂O₃, as H or muonium is observed to be, while DD-PBE0 and HISS put its (+1/−1) level 0.3 eV under β-Ga₂O₃'s conduction edge. In dense amorphous InGaZnO₄ each method makes the lowest H⁺ stabler than the lowest H⁻ up to the conduction edge, in all eight cells, and in HSE06 no neutral atom was stable at any of 58 sites, as measured carriers and muons imply. A hydroxyl beside two trapped electrons, which was searched after that check, is stabler than the cell's lowest H⁺ at the edge in one of them in DD-PBE0 and HISS, and in none in r²SCAN or HSE06. With no bar set, H⁻'s filled level there (at the 50 or so sites where it stood out from the valence band) was on average 27% shallower in HSE06 than a measured state that grows with H but may be OH's, and 3 to 6% deeper in HISS and DD-PBE0. Five of hydrogen's harmonic wavenumbers in crystalline ZnO and In₂O₃ were 5.3% from measured ones in r²SCAN (root mean square, with the stretches' anharmonicity taken out), which just misses our bar of 5%. HSE06's gap of amorphous InGaZnO₄ is 21% under measured ones, and DD-PBE0's and HISS's are 8 to 9% over.", "cell": {"name": "cell 3", "atoms": "In24 Ga36 Zn12 O102", "side_Å": 12.95, "film's_density_g/cm³": 5.81, "defects_per_cm³": "5e+20"}, "table_in_r²SCAN": {"columns": "the O and its metals; and at its lowest minimum, H's distances to that O and to the next in Å, the furthest move of an atom of the film in Å, and the energy. Energies are in eV, over the table's lowest.", "rows": ["72 InGaZn 0.971 2.70 0.2 0.23", "73 Ga2Zn 0.969 2.32 0.4 0.71", "74 Ga2Zn 0.972 2.40 0.2 0.91", "75 Ga3 0.975 2.58 0.3 1.35", "76 InGaZn 0.977 2.25 0.4 0.41", "77 InGaZn2 1.002 1.68 0.5 0.93", "78 Ga2Zn 0.987 1.80 0.6 0.79", "79 Ga3 0.978 2.00 1.5 0.07", "80 Ga3 0.980 2.44 0.5 1.25", "81 InGa2 1.033 1.53 0.6 0.58", "82 Ga3 0.981 2.60 0.3 1.02", "83 InGa2 1.045 1.40 0.2 0.52", "84 In2GaZn 1.043 1.44 0.5 1.15", "85 In2Ga 0.985 1.93 0.9 0.20", "86 In2Ga 0.973 2.43 0.4 0.82", "87 In2Ga 0.970 2.21 0.7 0.67", "88 InGa2 0.967 2.64 0.4 0.44", "89 In2Ga 0.985 1.95 0.4 0.49", "90 InGa2 0.977 2.40 0.3 0.74", "91 Ga2Zn 1.039 1.53 0.4 0.52", "92 Ga4 0.999 1.66 0.5 2.23", "93 InGa2 0.978 1.99 0.8 0.41", "94 Ga3 0.983 2.19 0.5 1.25", "95 In2Zn2 0.986 1.69 1.1 0.76", "96 In2Ga 1.021 1.55 0.4 0.27", "97 InGaZn 0.997 1.66 0.9 0.23", "98 InGaZn 0.975 2.13 0.6 0.35", "99 In2Ga2 1.026 1.60 0.4 1.63", "100 InGa3 0.969 2.37 0.3 1.12", "101 Ga2Zn 1.050 1.49 0.5 0.32", "102 InGa3Zn 0.976 1.92 2.1 0.45", "103 InGaZn2 0.975 2.15 1.4 0.47", "104 In2Ga2 1.005 1.67 1.6 0.16", "105 InGa2 0.970 2.44 0.5 0.85", "106 InGa3 0.974 2.22 0.3 1.38", "107 In2GaZn 0.964 2.56 1.1 0.56", "108 Ga2Zn2 0.971 2.44 0.5 0.89", "109 InGa3 0.986 1.75 1.4 1.34", "110 In2Ga2 0.992 1.74 0.5 1.14", "111 In3Ga 0.993 1.89 0.7 0.68", "112 In3Zn 1.050 1.46 0.9 0.97", "113 InZn2 0.968 2.49 0.4 0.54", "114 InGa2 1.007 1.68 0.6 0.57", "115 In3Zn 0.980 2.00 0.4 0.82", "116 In3Ga 1.021 1.52 1.5 1.32", "117 InGaZn 0.992 1.86 0.4 0.88", "118 InGa2 1.026 1.53 0.3 0.46", "119 In2Zn2 1.000 1.68 0.5 0.91", "120 InGaZn2 0.980 1.89 1.5 0.73", "121 InGaZn 0.967 2.56 0.8 0.53", "122 In2Ga 0.976 2.29 0.7 0.75", "123 In3Zn 0.968 2.05 1.2 0.77", "124 In2GaZn 0.979 1.77 1.5 1.10", "125 In2GaZn 0.982 1.90 0.7 0.59", "126 Ga2Zn 0.979 2.38 0.2 0.90", "127 InGa2Zn 0.978 2.16 1.0 1.02", "128 InGa2Zn 1.015 1.67 1.2 0.94", "129 InGa2 0.983 1.98 0.6 0.64", "130 InGaZn 1.027 1.61 0.6 0.19", "131 In2GaZn 1.040 1.45 0.6 0.91", "132 In2Ga2 0.985 2.04 0.9 1.07", "133 In2Ga 0.973 2.11 1.5 0.25", "134 In2Zn 0.969 2.75 0.4 0.40", "135 InGa2Zn 0.976 2.60 0.3 1.50", "136 InGa2 0.994 1.83 0.7 0.44", "137 InGaZn2 0.990 1.89 1.2 1.57", "138 InGa2 0.975 2.14 1.0 0.28", "139 In2Ga 0.973 2.42 0.5 0.56", "140 InGa2 1.018 1.66 0.4 0.87", "141 Ga2Zn 0.972 2.29 0.3 0.65", "142 In3Ga 0.996 1.73 0.3 1.54", "143 In2Zn 1.001 1.72 0.7 0.00", "144 In2Ga 1.028 1.48 1.5 0.47", "145 InGa2 0.974 2.23 1.2 0.71", "146 InGa2 0.983 1.80 0.6 0.83", "147 Ga2Zn 0.992 1.79 0.5 0.80", "148 In3Ga 0.995 1.70 0.7 1.35", "149 Ga2Zn 0.983 1.87 0.5 1.01", "150 In2GaZn 0.981 2.17 0.3 1.15", "151 In2Ga2 0.989 1.87 0.4 0.98", "152 In2Ga 0.972 2.21 0.5 0.03", "153 In2Ga2 0.997 1.78 0.5 1.66", "154 InGa2 0.999 1.94 0.5 1.14", "155 In2GaZn 0.967 2.10 0.5 0.38", "156 In3Zn 1.016 1.61 1.7 0.64", "157 In2GaZn 1.015 1.57 0.4 1.24", "158 InGaZn 0.998 1.60 1.0 0.62", "159 InGa2 0.980 1.90 0.3 0.61", "160 InGa2 1.029 1.49 1.6 0.59", "161 In3 1.017 1.60 0.4 0.41", "162 In2Ga 0.969 2.64 0.9 0.22", "163 InGa2 1.006 1.66 0.2 0.70", "164 InGa2 0.976 1.86 1.0 0.49", "165 In2Ga 1.027 1.59 0.4 0.47", "166 InGaZn 0.982 1.82 0.9 0.22", "167 InGa2 0.968 2.28 0.3 0.88", "168 InGa2 1.006 1.70 0.5 0.72", "169 InGa2 0.974 2.12 0.7 0.77", "170 InGa2 1.016 1.61 0.7 0.91", "171 In2Ga2 0.978 1.95 1.1 0.22", "172 InGa3 1.025 1.54 0.7 0.86", "173 In3Ga 1.021 1.53 0.2 1.04"], "mean_eV": 0.76, "standard_deviation_eV": 0.4, "mean_by_metals_eV": {"InGaZn": "0.41 at 9 sites", "In2Ga": "0.43 at 12 sites", "InGa2": "0.66 at 23 sites", "Ga2Zn": "0.73 at 9 sites", "In3Zn": "0.80 at 4 sites", "In2GaZn": "0.88 at 8 sites", "InGaZn2": "0.92 at 4 sites", "In2Ga2": "0.98 at 7 sites", "Ga3": "0.99 at 5 sites", "InGa2Zn": "1.15 at 3 sites", "InGa3": "1.18 at 4 sites", "In3Ga": "1.19 at 5 sites"}}, "cell's_gap_eV": {"r²SCAN": 1.6, "HSE06": 2.73, "DD-PBE0": 3.75, "HISS": 3.66, "HSE06, relaxed": 2.84}, "lowest_at_charge_+1": [{"site": "O 143 (In2Zn)", "its_metals_in_the_perfect_film_(and_how_many_O_each_has)": "Zn at 1.89 Å (4 O), In at 2.04 Å (4 O), In at 2.20 Å (6 O)", "hydrogen_is": "a hydroxyl", "hydrogen": [{"nearest_O_Å": 1.001, "next_O_Å": 1.72, "between_those_O_Å": 2.71, "nearest_O's_metals": "Zn at 2.05 Å (5 O), In at 2.15 Å (5 O), In at 2.54 Å (6 O)", "Bader_charge_e": 0.62}], "H's_wavenumbers_cm⁻¹": [3040, 1200, 1036], "film's_change": {"furthest_move": "In by 0.73 Å", "move_over_0.5_Å": "1 In and 1 O", "bonds_broken": "1 In–O", "bonds_made": "1 In–O"}, "atoms_within_3.5_Å_xyz": "H 0.00 0.00 0.00; O 0.44 -0.89 0.15; O -0.64 1.60 0.00; Zn -1.21 -2.04 0.51; In 1.44 -0.45 1.99; O 1.00 0.71 -2.23; O -1.99 -0.59 1.56; Ga -0.22 2.18 -1.74; In 1.29 -1.31 -2.21; Zn 0.87 2.69 0.68; In -2.62 1.27 0.69; O 2.04 1.67 1.79; O -2.37 -2.23 -1.06", "formation_energy_eV": {"r²SCAN": -0.9, "HSE06": -0.78, "DD-PBE0": -0.39, "HISS": -0.52, "HSE06, relaxed": -0.69}}, {"site": "O 143 (In2Zn)", "its_metals_in_the_perfect_film_(and_how_many_O_each_has)": "Zn at 1.89 Å (4 O), In at 2.04 Å (4 O), In at 2.20 Å (6 O)", "hydrogen_is": "a hydroxyl", "hydrogen": [{"nearest_O_Å": 0.974, "next_O_Å": 2.02, "between_those_O_Å": 2.8, "nearest_O's_metals": "Zn at 1.96 Å (4 O), In at 2.14 Å (5 O), In at 2.55 Å (6 O)", "Bader_charge_e": 0.61}], "H's_wavenumbers_cm⁻¹": [3590, 960, 726], "film's_change": {"furthest_move": "In by 0.25 Å"}, "atoms_within_3.5_Å_xyz": "H 0.00 0.00 0.00; O -0.51 0.80 -0.20; O -0.47 -1.89 0.55; O 1.50 -0.69 -1.28; Zn -2.34 0.18 0.17; Ga 1.06 -2.34 -0.46; In 0.03 2.30 1.23; O 2.06 1.59 0.70; In 0.44 0.81 -2.56; Ga 2.76 0.52 -0.61; Ga -0.49 -1.89 2.40; O -1.39 -2.15 -2.14; O 0.58 -0.70 3.25; O -2.74 1.66 1.33", "formation_energy_eV": {"r²SCAN": -0.87, "HSE06": -0.68, "DD-PBE0": -0.27, "HISS": -0.32, "HSE06, relaxed": -0.61}}, {"site": "O 152 (In2Ga)", "its_metals_in_the_perfect_film_(and_how_many_O_each_has)": "Ga at 1.83 Å (4 O), In at 2.07 Å (6 O), In at 2.21 Å (6 O)", "hydrogen_is": "a hydroxyl", "hydrogen": [{"nearest_O_Å": 0.974, "next_O_Å": 2.12, "between_those_O_Å": 3.03, "nearest_O's_metals": "Ga at 2.00 Å (5 O), In at 2.17 Å (6 O), In at 2.41 Å (6 O)", "Bader_charge_e": 0.6}], "H's_wavenumbers_cm⁻¹": [3588, 1072, 588], "film's_change": {"furthest_move": "O by 0.52 Å", "move_over_0.5_Å": "1 O", "bonds_broken": "1 In–O", "bonds_made": "2 Ga–O"}, "atoms_within_3.5_Å_xyz": "H 0.00 0.00 0.00; O -0.44 0.49 -0.71; O 0.39 -0.53 2.01; O 0.80 -1.90 -1.21; Ga 0.68 2.05 -1.28; In -2.45 -0.32 -0.79; O 1.38 2.38 0.44; In 0.24 -0.60 -2.75; In 1.89 0.97 1.90; O 2.93 -0.19 0.42; O -2.68 0.71 1.13; O 1.77 0.86 -2.31; In 2.21 -2.19 0.40; O -2.08 -2.44 -0.24; Ga -0.42 -3.17 -0.64; In -1.61 -0.18 2.91; O -1.84 -0.72 -2.78; Ga -1.94 2.42 1.52", "formation_energy_eV": {"r²SCAN": -0.85, "HSE06": -0.65, "DD-PBE0": -0.22, "HISS": -0.25, "HSE06, relaxed": -0.58}}], "lowest_H⁻_at_charge_−1,_from_168_starts": [{"hydrogen_is": "H on metal", "hydrogen": [{"nearest_O_Å": 2.568, "its_metals": "In at 1.77 Å (4 O)", "Bader_charge_e": -0.42}], "H's_wavenumbers_cm⁻¹": [1608, 637, 538], "film's_change": {"furthest_move": "In by 0.99 Å", "move_over_0.5_Å": "1 In and 1 Zn", "bonds_broken": "1 Zn–O"}, "atoms_within_3.5_Å_xyz": "H 0.00 0.00 0.00; In -0.48 -0.97 -1.40; Ga 1.32 1.13 1.50; O 1.47 -0.65 2.01; O 2.23 1.47 -0.17; O -0.25 2.12 1.86; O -1.23 -2.11 1.43; O -1.11 0.62 -2.63; O 1.31 -0.96 -2.67; Ga 0.32 -2.02 2.38; Ga -1.09 2.99 0.48; O -2.45 -1.83 -1.07; O 0.00 -3.12 -1.21; O -0.01 3.23 -0.93; O -2.69 2.09 -0.02; Zn 2.67 0.34 -2.21", "formation_energy_eV": {"r²SCAN": 0.77, "HSE06": 0.56, "DD-PBE0": 0.11, "HISS": 0.12, "HSE06, relaxed": 0.55}}, {"hydrogen_is": "H on metal", "hydrogen": [{"nearest_O_Å": 2.468, "its_metals": "Zn at 1.78 Å (3 O), In at 1.85 Å (4 O)", "Bader_charge_e": -0.43}], "H's_wavenumbers_cm⁻¹": [1392, 1146, 635], "film's_change": {"furthest_move": "Zn by 0.92 Å", "move_over_0.5_Å": "1 Zn", "bonds_broken": "1 Zn–O"}, "atoms_within_3.5_Å_xyz": "H 0.00 0.00 0.00; Zn 0.86 -1.41 0.65; In -0.13 1.07 1.50; O -2.15 0.94 -0.75; O 1.94 1.50 1.00; O -0.14 -2.66 -0.39; O 0.73 1.49 -2.13; O 0.68 -0.72 2.53; Ga -1.06 1.96 -1.82; Ga 2.14 1.85 -0.89; Ga -2.64 -0.71 -1.52; O 2.75 -1.39 0.60; O -1.89 0.55 2.58; O -1.47 -1.06 -2.89; O -0.41 3.11 1.47", "formation_energy_eV": {"r²SCAN": 0.89, "HSE06": 0.68, "DD-PBE0": 0.22, "HISS": 0.19, "HSE06, relaxed": 0.67}}], "level_(+1/−1)_with_H⁻_alone_at_−1,_from_the_conduction_edge_eV": {"r²SCAN": 0.83, "HSE06": 0.67, "DD-PBE0": 0.25, "HISS": 0.32, "HSE06, relaxed": 0.62}, "methods_agree_on_its_sign": true, "lowest_hydroxyls_beside_two_trapped_electrons_at_charge_−1,_from_389_starts": [{"hydrogen_is": "a hydroxyl", "hydrogen": [{"nearest_O_Å": 0.984, "next_O_Å": 1.78, "between_those_O_Å": 2.75, "nearest_O's_metals": "Zn at 1.98 Å (5 O), In at 2.12 Å (6 O)", "Bader_charge_e": 0.6}], "trapped_electrons": {"of_the_highest_filled_level": "In with 3 O has 33% (and gains 0.87 e)"}, "H's_wavenumbers_cm⁻¹": [3348, 1128, 866], "film's_change": {"furthest_move": "Zn by 0.84 Å", "move_over_0.5_Å": "1 Zn, 2 O and 1 In", "bonds_broken": "2 In–O and 1 Zn–O", "bonds_made": "1 Ga–O and 1 Zn–O"}, "atoms_within_3.5_Å_xyz": "H 0.00 0.00 0.00; O 0.42 -0.89 0.01; O -0.67 1.62 0.30; Zn -1.02 -1.88 0.93; O 1.15 0.99 -2.00; In 1.38 -1.10 -1.87; Ga -0.05 2.37 -1.33; Zn 0.79 2.32 1.27; O -2.02 -0.49 1.88; In 1.28 -0.26 2.58; In -2.63 1.35 1.03; O -2.29 -2.10 -0.61; O 1.64 2.93 -0.44; Ga 2.77 1.61 -1.26; O -0.24 -1.75 -2.99; O -1.50 1.99 -2.46", "formation_energy_eV": {"r²SCAN": 0.17, "HSE06": -0.08, "DD-PBE0": -0.48, "HISS": -0.37, "HSE06, relaxed": -0.11}, "notes": ["Here, in r²SCAN and HSE06, the highest filled level lies over the conduction edge or within 0.3 eV of it, so in a larger cell the band may take its electrons."]}, {"hydrogen_is": "a hydroxyl", "hydrogen": [{"nearest_O_Å": 0.979, "next_O_Å": 1.84, "between_those_O_Å": 2.81, "nearest_O's_metals": "Zn at 1.88 Å (4 O), In at 2.10 Å (6 O)", "Bader_charge_e": 0.61}], "trapped_electrons": {"of_the_highest_filled_level": "In with 3 O has 35% (and gains 0.92 e), Zn with 3 O has 5% (and gains 0.11 e)", "closest_of_those_metals": "In–Zn at 2.78 Å, against 3.15 in the perfect film"}, "H's_wavenumbers_cm⁻¹": [3439, 1063, 771], "film's_change": {"furthest_move": "Zn by 1.17 Å", "move_over_0.5_Å": "2 Zn, 4 O and 1 In", "bonds_broken": "3 In–O and 2 Zn–O", "bonds_made": "1 Ga–O and 1 Zn–O"}, "atoms_within_3.5_Å_xyz": "H 0.00 0.00 0.00; O -0.09 0.90 -0.37; O -0.09 -1.56 0.98; O 2.01 -0.64 -0.98; Zn -1.82 1.44 0.12; Ga 1.42 -2.12 0.00; In 0.77 1.11 -2.28; O -1.08 -1.93 -1.66; In 0.63 1.90 2.25; Ga 3.05 0.65 -0.19; O -2.96 0.27 -1.00; Zn -1.80 -2.65 0.04; Ga -2.06 -0.53 -2.40; Ga -0.19 -1.54 2.83; O 2.55 1.63 1.26", "formation_energy_eV": {"r²SCAN": 0.28, "HSE06": -0.01, "DD-PBE0": -0.43, "HISS": -0.39, "HSE06, relaxed": -0.04}, "notes": ["Here, in r²SCAN, the highest filled level lies over the conduction edge or within 0.3 eV of it, so in a larger cell the band may take its electrons.", "The film doesn't go back once this form is undone, but in r²SCAN stays 0.12 eV over where it began, which could hide a gain of its own."]}, {"hydrogen_is": "a hydroxyl", "hydrogen": [{"nearest_O_Å": 0.969, "next_O_Å": 2.21, "between_those_O_Å": 3.12, "nearest_O's_metals": "Ga at 1.98 Å (5 O), Zn at 2.05 Å (3 O), Ga at 2.14 Å (5 O)", "Bader_charge_e": 0.57}], "trapped_electrons": {"of_the_highest_filled_level": "In with 3 O has 26% (and gains 0.77 e), Zn with 3 O has 17% (and gains 0.28 e)", "closest_of_those_metals": "In–Zn at 2.67 Å, against 3.20 in the perfect film"}, "H's_wavenumbers_cm⁻¹": [3650, 904, 851], "film's_change": {"furthest_move": "O by 3.11 Å", "move_over_0.5_Å": "3 O and 2 Zn", "bonds_broken": "2 In–O and 1 Zn–O", "bonds_made": "2 Ga–O and 1 Zn–O"}, "atoms_within_3.5_Å_xyz": "H 0.00 0.00 0.00; O 0.05 -0.69 -0.68; O 0.22 0.86 2.02; O -1.02 1.59 -1.46; Zn 0.16 0.40 -2.42; O -2.20 -0.72 0.93; Ga 1.38 -2.08 -0.24; Ga -1.47 -2.09 -0.12; Ga 2.00 0.47 1.68; O 0.04 -2.50 1.11; In -2.57 1.07 -0.14; O 2.55 -1.02 0.70; In -0.96 -0.83 2.64; In 2.23 1.70 -1.35; O 2.60 1.89 0.77; O 1.47 -2.33 -2.11; O -1.67 -2.34 -1.94; O -1.87 2.59 1.40", "formation_energy_eV": {"r²SCAN": 0.49, "HSE06": 0.23, "DD-PBE0": -0.19, "HISS": -0.05, "HSE06, relaxed": 0.22}, "notes": ["The film doesn't go back once this form is undone, but in r²SCAN stays 0.22 eV over where it began, which could hide a gain of its own."]}], "that_level_with_the_lower_of_H⁻_and_a_hydroxyl_beside_two_trapped_electrons_eV": {"r²SCAN": 0.53, "HSE06": 0.35, "DD-PBE0": -0.05, "HISS": 0.06, "HSE06, relaxed": 0.29}, "methods_agree_on_that_one's_sign": false, "note_on_it": "In r²SCAN and HSE06 it rests on a shallow trap, whose electrons the band may take in a larger cell.", "notes": ["The defect was undone at 56 minima of charge +1, and the film gained under 0.05 eV at each."], "run_times": ["rough r²SCAN relaxations of a search, in our DFT code, 183 runs (174 to 175 atoms): 124 to 2,449 s each on 4 vCPUs (AMD EPYC, Intel Xeon).", "r²SCAN single points at the search's sites, with the search for lower states, in our DFT code, 5 runs (175 atoms): 801 to 4,850 s each on 8 vCPUs (AMD EPYC, Intel Xeon).", "r²SCAN relaxation and single point, in our DFT code, 13 runs (174 to 175 atoms): 184 to 687 s each on 8 vCPUs (AMD EPYC, Intel Xeon).", "single points in HSE06, DD-PBE0, HISS, with the search for lower states, in our DFT code, 24 runs (174 to 175 atoms): 40 to 66 s each on one H100.", "HSE06 relaxation and single point, in our DFT code, 11 runs (174 to 175 atoms): 24 to 30 s each on one H100.", "rough r²SCAN relaxations of a search, in our DFT code (174 atoms): 38 s on 8 vCPUs (AMD EPYC).", "single points in r²SCAN, HSE06, DD-PBE0, HISS, with the search for lower states, in our DFT code (174 atoms): 139 s on one H100.", "single points in HSE06, with the search for lower states, in our DFT code (174 atoms): 41 s on one H100.", "the whole cell's rough r²SCAN force constants, by finite differences, in our DFT code, 18 runs (175 atoms): 139 to 203 s each on one H100.", "r²SCAN saddle search and single point, in our DFT code, 13 runs (175 atoms): 201 to 640 s each on 8 vCPUs (AMD EPYC, Intel Xeon).", "HSE06 saddle search and single point, in our DFT code, 13 runs (175 atoms): 32 to 78 s each on one H100.", "the molecule H₂ in each method, in our DFT code (2 atoms): 59 s on one H200.", "r²SCAN force constants by finite differences, in our DFT code, 10 runs (175 atoms): 285 to 791 s each on 8 vCPUs (AMD EPYC, AMD EPYC 9755, Intel Xeon)."]}